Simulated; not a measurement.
{"formula": "Sc3AgAu", "space_group": "Cmcm", "property": "magnetic moments under pressure", "method": {"name": "r²SCAN, from cells of slightly less and more volume with the shape and atoms relaxed, at 0 K", "program": "dft", "known_error": "In our tests of r²SCAN on three strongly magnetic metals, the net moment's fall with pressure was within 12% of the measured one in two of them, but three times too small in YFe₂, and in 29 crystals whose d ln m/d ln V was 1 or more, another meta-GGA found no magnetic order in half, and typically differed by a factor of two in the rest."}, "notes": ["The values leave out spin–orbit coupling.", "The remaining notes are on the crystal's structure and ground state.", "r²SCAN can give a metal moments that are too large, or that the real one lacks, and can choose the wrong order."], "structure": {"cell": {"a": 4.774, "b": 18.134, "c": 4.775}, "sites": [["Sc", "4c", 0, 0.0615, 0.25], ["Sc", "4c", 0, 0.25, 0.25], ["Sc", "4c", 0, 0.4388, 0.25], ["Ag", "4c", 0, 0.6515, 0.25], ["Au", "4c", 0, 0.8445, 0.25]], "relaxed_in": "r²SCAN", "starting_structure": "a calculated one from the Alexandria database"}, "values": {"log_moment_slope_with_log_volume": -0.53, "hydrostatic_bulk_modulus_GPa": 86.1}, "ground_state": {"method": "r²SCAN", "program": "dft", "energy_above_hull_meV_per_atom": 80, "magnetic_order": "antiferromagnetic"}, "notes_on_the_results": {"notes": ["With 2% less and more volume (steps of 0.02 in ln V), and the shape and atoms relaxed, in the same magnetic order, the pressure changes by +1.80 and −1.65 GPa, which is a bulk modulus of 86.1 GPa. Each 1% of volume changes a by 0.31%, b by 0.39% and c by 0.30%.", "The integral of the spin density's size, which is 0.32 μB per atom, changes by +1.04% when squeezed and by −1.07% when stretched, so d ln m/d ln V is −0.53."]}, "run_times": {"this_property": ["r²SCAN relaxation in a fixed cell, 8 runs (20 atoms, 224 k-points, spin-polarised): from 33 s (3 steps) to 2.0 min (2 steps) on 16 vCPUs, summing to 9.1 min."]}}